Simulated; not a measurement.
{"formula": "YIr2B2", "space_group": "Fddd", "property": "surface energy and work function", "of": {"face": "(0 1 0)", "termination": "B, with YIr2 at 0.64 Å beneath it as cut"}, "method": {"name": "r²SCAN on a slab", "program": "dft", "known_error": "In our r²SCAN tests, work functions were 0.2 eV too low on average and up to 0.7 (37 faces of 16 crystals), and five elements' mean surface energies within 21% of measurement; compounds' are untested."}, "notes": ["The surface stress is rough: in our test on one face of a metal, it went from 0.8 to 1.9 N/m with the mesh and the thickness.", "The cut breaks 19.1 Y–B (2.96 to 3.36 Å), 12.7 Ir–B (2.17 Å), 12.7 Y–Ir (3.04 Å) and 6.4 Ir–Ir (2.74 Å) bonds per nm², for the two new faces together.", "The slab is bare and stoichiometric. A learned potential (PET-OMat) chose its cut and starting positions, from which r²SCAN relaxed it. A reconstruction may have been missed, and no other thickness was tried.", "The values leave out spin–orbit coupling."], "values": {"surface_energy_J_per_m2": 1.95, "work_function_eV": 4.54, "tensile_surface_stress_averaged_over_directions_N_per_m": 2.6, "outer_atoms_move_out_from_slab_middle_A": {"B": -0.12}}, "structure": {"origin_choice": 2, "cell": {"a": 5.825, "b": 9.28, "c": 10.778}, "sites": [["Y", "8a", 0.125, 0.125, 0.125], ["Ir", "16g", 0.125, 0.125, 0.497], ["B", "16f", 0.125, 0.4442, 0.125]], "relaxed_in": "r²SCAN", "starting_structure": "a measured one from the Crystallography Open Database", "slab": {"atoms": 30, "thickness_A": 13.9, "surface_cell": {"a": 5.83, "b": 6.13, "gamma": 118.4}}}, "ground_state": {"method": "r²SCAN", "program": "dft", "energy_above_hull_meV_per_atom": 0, "magnetic_order": "none"}, "run_times": {"this_property": ["The learned potential PET-OMat, first guess at the structure, which DFT may not use (10 atoms): 9 s on 4 vCPUs (AMD EPYC).", "The learned potential PET-OMat, screening and relaxations of candidate slabs, 3 runs (at most 112 atoms): from 48 s (1 face) to 4.5 min (13 faces) on 16 vCPUs (AMD EPYC), summing to 6.2 min.", "r²SCAN relaxation in a fixed cell, 4 runs (cell with vacuum): from 43 s (30 atoms, 42 k-points, 6 steps) to 2.2 min (60 atoms, 28 k-points, 9 steps) on 16 vCPUs (AMD EPYC), summing to 4.9 min.", "r²SCAN single point, 8 runs: from 18 s (10 atoms, 1,300 k-points) to 1.8 min (60 atoms, 60 k-points, cell with vacuum) on 16 vCPUs (AMD EPYC), summing to 6.1 min.", "Together these used 4.6 vCPU-hours.", "These runs were for 4 cuts of its faces together."]}}